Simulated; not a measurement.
{"formula": "Cs2TlPu3O12", "space_group": "C2/m", "property": "magnetic ground state among collinear orders", "method": {"name": "r²SCAN", "program": "dft", "known_error": "On compounds of Ce, Yb and the actinides in our tests, it told rightly whether a magnet has a net moment or is an antiferromagnet in 29 of 41, and gave moments to 30 of 43 that have no magnetic order."}, "notes": ["The moments are spins alone, and a site's is that within a sphere whose radius is about 0.4 of its atom's shortest bond.", "A label such as Pu1 counts that element's sites, in the structure's order.", "The values with spin–orbit coupling rest on a further run, with no atom moved and the spins started along c. All the others leave it out. A small change in an actinide's spin doesn't show that the coupling matters little.", "A partly filled 5f shell has several states in r²SCAN, and a calculation can end in one that is up to 0.1 eV per atom above the lowest, with another gap and another ranking of the magnetic orders. An order of the 5f electrons can distort a crystal far more here than it really does: in our tests it strained a cubic one by 3.5%.", "The moments on plutonium are the spins alone, without the orbital moment, which opposes the spin and is usually as large or larger. The real moments on plutonium, and their order, may be quite different, or they may vanish.", "r²SCAN puts the filled 5f levels of plutonium too high and the empty ones too low, so the real gap may be much wider than r²SCAN's, as it was by 1.5 to 2 eV in our tests of three dioxides.", "With spin–orbit coupling a gap in r²SCAN is usually too narrow, so it needn't be nearer the real one than the gap without."], "caution": "Some of these results are doubtful; see the notes after them.", "values": {"magnetic_order": "ferromagnetic", "kind_of_order_is_decided_in_this_method": false, "net_moment_μB_per_formula_unit": 5.0, "magnetisation_T": 0.18, "site_moments_μB": {"Pu1": 1.22, "Pu2": 1.64, "O4": -0.08, "O2": -0.05, "O3": -0.09, "O1": -0.05}, "with_spin_orbit": {"sizes_of_spin_moments_μB": {"Pu": {"from": 1.08, "to": 1.51}}, "net_spin_moment_μB_per_formula_unit": 4.63}, "without_it_on_the_same_k_points": {"sizes_of_spin_moments_μB": {"Pu": {"from": 1.22, "to": 1.64}}, "net_spin_moment_μB_per_formula_unit": 5.0}, "list_of_orders": [{"order": "parallel spins", "energy_meV_per_magnetic_atom": 0}, {"order": "spins opposed in all of the Pu2–Pu2 pairs at 3.95 Å, half of the Pu1–Pu2 pairs at 3.95 Å, all of the Pu2–Pu2 pairs at 6.27 Å and all at 6.85 Å", "energy_meV_per_magnetic_atom": 1.0}, {"order": "spins opposed in all of the Pu2–Pu2 pairs at 3.95 Å, half of the Pu1–Pu2 pairs at 3.95 Å, none of the Pu2–Pu2 pairs at 6.27 Å and all at 6.85 Å", "energy_meV_per_magnetic_atom": 1.0}]}, "structure": {"cell": {"a": 12.536, "b": 7.9, "c": 7.747, "beta": 122.63}, "sites": [["Cs", "4i", 0.3662, 0, 0.6114], ["Tl", "2a", 0, 0, 0], ["Pu", "2c", 0, 0, 0.5], ["Pu", "4e", 0.25, 0.25, 0], ["O", "4i", 0.0705, 0, 0.3028], ["O", "4i", 0.2213, 0, 0.0848], ["O", "8j", 0.1138, 0.3117, 0.0032], ["O", "8j", 0.1238, 0.174, 0.6605]], "relaxed_in": "r²SCAN", "starting_structure": "a calculated one from the Alexandria database"}, "ground_state": {"method": "r²SCAN", "program": "dft", "energy_above_hull_meV_per_atom": 35}, "notes_on_the_results": {"notes": ["By their coarse meshes of k-points, the list's energies can be several meV off.", "The crystal's relaxation began in space group R-3m with 18 atoms in the primitive cell, and didn't keep that symmetry.", "The magnetic order is undecided, since the lowest states are too close to rank with confidence. One of them has a net moment of 1.0 μB per formula unit, and the values are for another.", "This is the lowest state found from 21 collinear starts. The list's distances and energies, per Pu, are from rougher runs with fewer k-points, on one structure close to the final one. With the two compared states relaxed and with the full k-points, the best other state lies 0.4 meV per Pu higher. The gap depends on the order: in r²SCAN and on the same k-points, another state, with a net moment of 1.0 μB per formula unit, has a gap that is 0.27 eV wider. In the rougher runs, an opposed order at +1.0 meV per Pu has a gap in r²SCAN that is 0.36 eV wider than parallel spins'. With the full k-points, and relaxed, the order of another kind that might have come closest (at +1.0 in the rougher runs) lies 0.4 meV per Pu above this state. The list leaves out further states, from +1.1 up.", "The states in the list of orders may have different fillings of the f orbitals, and much of their differences in energy may not be a coupling of the spins.", "Parallel spins gain 259 meV per Pu by a distortion that changes the crystal's symmetry, to which an opposed order led, and the comparison allows for that. Much of that gain may come from another filling of the f orbitals, and not from the atoms' moves."]}}